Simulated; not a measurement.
{"formula": "Ba7Ti2Nb4O21", "space_group": "R-3m", "property": "dielectric response", "method": {"name": "r²SCAN perturbation theory, at 0 K", "program": "dft", "known_error": "In our tests against measurements, in r²SCAN, electronic permittivities under 5, in transition metals' compounds, were typically 10% off (4 crystals), and static ones over 40 were from 6 to 130% too high, the largest worst (8, mostly measured at room temperature)."}, "notes": ["The indices and the reflectance, at normal incidence, hold well below the gap and above the vibrations, and the polarisability is by Clausius and Mossotti's relation. A single permittivity is a mean over directions, and the single index and the reflectance follow from the mean electronic permittivity. The principal indices are listed lowest first, and the birefringence is their spread.", "Tensors have x along a and y in the plane of a and b, and a Born tensor is that of the atom at its site's listed position, with a row for each direction of the field. An element's sites are numbered in the structure's order.", "The listed frequencies are harmonic, at Γ and transverse, with each degenerate set given once. Stability away from Γ wasn't calculated.", "The remaining notes are on the crystal's structure and ground state.", "In a wide-gap oxide of Ti, V, Nb, Ta, Mo or W, the gap in r²SCAN is typically 0 to 15% below the measured edge of absorption, by our tests."], "values": {"static_permittivity": 49.7, "electronic_permittivity": 4.74, "ionic_permittivity": 45.0, "refractive_index": 2.18, "principal_refractive_indices": [2.083, 2.221, 2.221], "birefringence": 0.138, "reflectance_below_the_gap": 0.137, "electronic_polarisability_Å3_per_formula_unit": 63.2, "static_permittivity_tensor": [[64.1, 0, 0], [0, 64.1, 0], [0, 0, 21.1]], "electronic_permittivity_tensor": [[4.93, 0, 0], [0, 4.93, 0], [0, 0, 4.34]], "born_charges_e": [{"site": "Ba1", "mean": 2.63, "tensor": [[2.95, 0, 0], [0, 2.95, 0], [0, 0, 1.99]]}, {"site": "Ba2", "mean": 3.14, "tensor": [[2.91, 0, 0], [0, 2.91, 0], [0, 0, 3.6]]}, {"site": "Ba3", "mean": 2.8, "tensor": [[2.87, 0, 0], [0, 2.87, 0], [0, 0, 2.67]]}, {"site": "Ba4", "mean": 2.69, "tensor": [[2.84, 0, 0], [0, 2.84, 0], [0, 0, 2.4]]}, {"site": "Ti", "mean": 5.55, "tensor": [[6.15, 0, 0], [0, 6.15, 0], [0, 0, 4.33]]}, {"site": "Nb1", "mean": 7.06, "tensor": [[7.59, 0, 0], [0, 7.59, 0], [0, 0, 6.02]]}, {"site": "Nb2", "mean": 5.8, "tensor": [[6.3, 0, 0], [0, 6.3, 0], [0, 0, 4.8]]}, {"site": "O1", "mean": -3.0, "tensor": [[-1.94, 0, 0], [0, -4.38, -1.8], [0, -1.44, -2.67]]}, {"site": "O2", "mean": -2.76, "tensor": [[-3.57, 1.03, -1.17], [1.03, -2.38, 0.68], [-0.89, 0.52, -2.33]]}, {"site": "O3", "mean": -2.42, "tensor": [[-2.97, 0.75, -0.63], [0.75, -2.1, 0.37], [-0.68, 0.39, -2.19]]}, {"site": "O4", "mean": -2.77, "tensor": [[-3.48, 0.92, -1.19], [0.92, -2.41, 0.69], [-1.05, 0.61, -2.42]]}], "infrared_active_frequencies_cm-1": [50, 87, 93, 114, 119, 124, 130, 146, 147, 151, 171, 180, 199, 226, 279, 292, 292, 323, 334, 383, 416, 418, 430, 447, 479, 516, 566, 567, 693, 744, 788, 852], "permittivity_that_each_adds": [10.6, 2.29, 0.02, 0.14, 0.56, 0.05, 17.4, 0.58, 0.21, 0.59, 0.39, 0.12, 5.13, 0.94, 0.43, 0.03, 1.61, 1.87, 0.16, 0.04, 0.0, 0.0, 0.01, 0.03, 0.13, 0.91, 0.07, 0.43, 0.23, 0.01, 0.0, 0.01], "other_optical_frequencies_cm-1": [59, 95, 98, 100, 107, 112, 115, 116, 151, 158, 167, 170, 178, 207, 230, 237, 243, 259, 277, 286, 303, 308, 317, 360, 399, 424, 442, 462, 515, 567, 684, 732, 777, 851], "highest_polar_longitudinal_frequency_cm-1": 857}, "structure": {"cell": {"a": 5.775, "c": 49.599}, "sites": [["Ba", "3a", 0, 0, 0], ["Ba", "6c", 0, 0, 0.1497], ["Ba", "6c", 0, 0, 0.236], ["Ba", "6c", 0, 0, 0.3817], ["Ti", "6c", 0, 0, 0.0749], ["Nb", "6c", 0, 0, 0.3079], ["Nb", "6c", 0, 0, 0.4559], ["O", "9e", 0.5, 0, 0], ["O", "18h", 0.1626, 0.8374, 0.0927], ["O", "18h", 0.1636, 0.8364, 0.4729], ["O", "18h", 0.1642, 0.8358, 0.7128]], "relaxed_in": "r²SCAN", "starting_structure": "a calculated one from the Materials Project"}, "ground_state": {"method": "r²SCAN", "program": "dft", "energy_above_hull_meV_per_atom": 1, "magnetic_order": "none"}, "notes_on_the_results": {"notes": ["Of the 45.0 that the ions add to the mean permittivity, 17.4 comes from the vibration at 130 cm⁻¹ (kinetic energy 65% O and 33% Ba), 10.6 from that at 50 cm⁻¹ (65% Ba, 20% Nb and 15% O) and 5.13 from that at 199 cm⁻¹ (50% Nb and 39% O). The polar vibrations' mean frequency, weighted by what each adds and taken over inverse squares, is 88 cm⁻¹.", "The lowest optical vibration's kinetic energy is 65% Ba, 20% Nb and 15% O, and the highest one's 94% O.", "The structure's symmetry forbids piezoelectricity."]}, "run_times": {"this_property": ["r²SCAN DFPT Γ-point phonons, permittivity and Born charges with their ground state (34 atoms, 25 k-points, further k-points of its own for the field's response): 84 s on 16 vCPUs (AMD EPYC).", "r²SCAN DFPT Γ-point phonons with their ground state (34 atoms, 100 k-points): 2.5 min on 16 vCPUs (AMD EPYC).", "Together these used 63 vCPU-minutes."]}}